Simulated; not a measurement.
{"formula": "TiNbC", "space_group": "P3m1", "property": "surface energy and work function", "of": {"face": "(1 0 -1 1)", "terminations": ["Nb, with C at 0.18 Å beneath it as cut", "Ti, with C at 0.23 Å beneath it as cut"]}, "method": {"name": "r²SCAN on a slab", "program": "dft", "known_error": "In our r²SCAN tests on four faces of Fe and Ni, work functions were 0.25 to 1.0 eV too low, and Fe's mean surface energy matched measurement; other magnets' are untested."}, "notes": ["The slab was started in the crystal's magnetic order, and no other was tried at the face.", "The surface stress is rough: in our test on one face of a metal, it went from 0.8 to 1.9 N/m with the mesh and the thickness.", "The slab's two sides differ, so its energy and stress are their means, and any pair of numbers is in the order of the terminations.", "The slab is bare and stoichiometric. A learned potential (PET-OMat) chose its cut and starting positions, from which r²SCAN relaxed it, with its middle held. A reconstruction may have been missed, and no other thickness was tried."], "caution": "The crystal's structure or ground state is in some doubt; see the notes after the results.", "structure": {"cell": {"a": 3.086, "c": 4.945}, "sites": [["Ti", "1a", 0, 0, 0], ["Nb", "1b", "1/3", "2/3", 0.4928], ["C", "1c", "2/3", "1/3", 0.2359]], "relaxed_in": "r²SCAN", "starting_structure": "a calculated one from the Alexandria database", "slab": {"atoms": 15, "thickness_A": 11.8, "surface_cell": {"a": 3.09, "b": 5.83, "gamma": 74.7}}}, "values": {"mean_surface_energy_J_per_m2": 2.13, "work_function_eV": [3.9, 3.87], "mean_tensile_surface_stress_averaged_over_directions_N_per_m": 1.6, "outer_atoms_move_out_from_slab_middle_A": [{"Nb": -0.07}, {"Ti": -0.19}]}, "ground_state": {"method": "r²SCAN", "program": "dft", "energy_above_hull_meV_per_atom": 69, "magnetic_order": "ferromagnetic", "kind_of_order_is_decided_in_this_method": false}, "notes_on_the_results": {"notes": ["The cut breaks 17.3 Ti–Nb (3.02 to 3.08 Å), 11.5 Nb–Nb (3.09 Å), 11.5 Ti–Ti (3.09 Å), 5.8 Nb–C (2.19 Å) and 5.8 Ti–C (2.13 Å) bonds per nm², for the two new faces together.", "The remaining notes are on the crystal's structure and ground state.", "The magnetic order is undecided, since a rougher run with opposed spins, which are slight within the atomic spheres, ended near or below parallel spins and wasn't followed up. DFT often gives a metal weak moments that the real one lacks, so this one's may not be real."]}, "run_times": {"this_property": ["The learned potential PET-OMat, first guess at the structure, which DFT may not use (3 atoms): 10 s on 4 vCPUs (Intel Xeon).", "The learned potential PET-OMat, screening and relaxations of candidate slabs, 3 runs (at most 96 atoms): from 29 s (1 face) to 74 s (12 faces) on 16 vCPUs (AMD EPYC), summing to 2.3 min.", "r²SCAN relaxation in a fixed cell, 2 runs (spin-polarised, cell with vacuum): 28 s (9 atoms, 144 k-points, 4 steps) and 5.9 min (15 atoms, 84 k-points, 6 steps) on 4 vCPUs (AMD EPYC).", "r²SCAN single point, 3 runs (spin-polarised): from 46 s (3 atoms, 4,536 k-points) to 2.3 min (3 atoms, 5,040 k-points) on 4 vCPUs, summing to 4.0 min.", "r²SCAN single point (15 atoms, 180 k-points, spin-polarised, cell with vacuum): 4.7 min on 16 vCPUs (Intel Xeon Platinum 8259CL).", "r²SCAN relaxation in a fixed cell (12 atoms, 96 k-points, spin-polarised, cell with vacuum, 5 steps): 41 s on 16 vCPUs (AMD EPYC).", "r²SCAN single point (12 atoms, 198 k-points, spin-polarised, cell with vacuum): 50 s on 16 vCPUs (AMD EPYC).", "r²SCAN single point (3 atoms, 4,950 k-points, spin-polarised): 2.4 min on 4 vCPUs (AMD EPYC).", "Together these used 3.1 vCPU-hours.", "These runs were for 3 cuts of its faces together."]}}